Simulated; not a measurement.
{"formula": "MgPtNbO6", "space_group": "P4_2nm", "property": "electric field gradients and quadrupole couplings", "method": {"name": "r²SCAN", "program": "dft", "known_error": "In our tests on 74 crystals, none a known magnet or with a U, 83 quadrupole couplings lay typically 10% from the measured ones, but small ones can be far off, and in four salts with nearly degenerate d orbitals Fe's Mössbauer splittings were mostly 1.6 to 3 times too large."}, "notes": ["The gradients are for atoms at rest. Vzz is the tensor's principal value of largest size. A coupling is the size of eQVzz/h, for the isotope's tabulated quadrupole moment Q (Stone, IAEA, INDC(NDS)-0833, 2021). A site's number counts its element's sites in the structure's order.", "Spin–orbit coupling is left out, which can move the gradients at and beside Pt. In our tests it moved some heavy elements' by next to nothing, and Bi's in Bi₂Se₃ by over half.", "The gradients are those of the magnetic state, whose order, uneven filling of the orbitals or slight distortion can give a site a gradient or an asymmetry that the structure's symmetry forbids. Where it makes a site's atoms differ, the largest is given. An NQR line leaves out the hyperfine field of that order, which would split it.", "The remaining notes are on the crystal's structure and ground state.", "Without a U, r²SCAN can turn an insulating oxide or halide with moments into a metal.", "r²SCAN can give a metal moments that are too large, or that the real one lacks, and can choose the wrong order."], "caution": "Some of these results are doubtful; see the notes after them.", "values": {"sites": {"Mg": {"Vzz_1e21_V_per_m2": 0.59, "asymmetry": 0.42, "isotope": "25Mg", "quadrupole_coupling_size_MHz": 2.86, "highest_NQR_line_MHz": 0.829}, "Pt": {"Vzz_1e21_V_per_m2": null}, "Nb": {"Vzz_1e21_V_per_m2": 3.58, "asymmetry": 0.39, "Vzz_axis": "at right angles to c", "isotope": "93Nb", "quadrupole_coupling_size_MHz": 27.7, "highest_NQR_line_MHz": 4.56}, "O1": {"Vzz_1e21_V_per_m2": 9.89, "asymmetry": 0.1, "isotope": "17O", "quadrupole_coupling_size_MHz": 6.12, "highest_NQR_line_MHz": 1.83}, "O2": {"Vzz_1e21_V_per_m2": 9.92, "asymmetry": 0.2, "isotope": "17O", "quadrupole_coupling_size_MHz": 6.14, "highest_NQR_line_MHz": 1.83}, "O3": {"Vzz_1e21_V_per_m2": 9.88, "asymmetry": 0.08, "isotope": "17O", "quadrupole_coupling_size_MHz": 6.11, "highest_NQR_line_MHz": 1.83}}}, "structure": {"cell": {"a": 4.67, "c": 9.23}, "sites": [["Mg", "2a", 0, 0, 0], ["Pt", "2a", 0, 0, 0.3314], ["Nb", "2a", 0, 0, 0.6702], ["O", "4c", 0.1879, 0.1879, 0.4991], ["O", "4c", 0.1973, 0.1973, 0.1715], ["O", "4c", 0.2041, 0.2041, 0.8237]], "relaxed_in": "r²SCAN", "starting_structure": "a calculated one from the Alexandria database"}, "ground_state": {"method": "r²SCAN", "program": "dft", "energy_above_hull_meV_per_atom": 88, "magnetic_order": "ferromagnetic"}, "notes_on_the_results": {"notes": ["In 10²¹ V/m², Vzz comes out as −14.1 (asymmetry 0.91) at Pt. That isn't given as a value, since it's what is left of large parts that cancel, on which our codes have disagreed.", "By Löwdin's projections, Nb's d orbitals hold 3.01 electrons, and dxy + dx²−y² − (dxz + dyz)/2 − dz² is +0.07, with z along the axis of Vzz. These counts move charge from anions to cations, so they compare only between sites with like neighbours, and to about 0.03 electron. A positive imbalance makes Vzz more positive, but uneven p orbitals, which aren't counted, often outweigh it.", "At Mg, O1, O2 and O3, a coarser mesh of k-points may change the gradient by up to a quarter, or by 0.04 × 10²¹ V/m² where it is small.", "Where the asymmetry is near 1, Vzz's sign and axis say little.", "The remaining notes are on the crystal's structure and ground state.", "Spin–orbit coupling takes the ground state's density of states at the Fermi level from 0.27 to 0.48 per eV per atom.", "Spin–orbit coupling takes the ground state's largest spin moment from 0.28 to 0.19 μB."]}, "run_times": {"this_property": ["r²SCAN single point with electric field gradients, 2 runs (18 atoms, spin-polarised): 18 s (432 k-points) and 51 s (968 k-points) on 16 vCPUs (AMD EPYC).", "r²SCAN single point (18 atoms, 512 k-points, spin-polarised): 49 s on 16 vCPUs (AMD EPYC).", "Together these used 31 vCPU-minutes."]}}